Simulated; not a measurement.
{"formula": "B2O3", "space_group": "Cmc2_1", "property": "point defect", "of": {"defect": "Cl on O's site", "site": ["O", "4a", 0, 0.2453, 0.9325]}, "method": {"name": "HSE06 supercell at one k-point, with the atoms held where r²SCAN left them after a search in PBEsol, and corrected for its size", "program": "VASP 6.6.1, with our DFT code for the band gap and the permittivities, and pydefect 0.10.1 for the correction"}, "notes": ["The study in r²SCAN has these doubts. A charge more negative than −1 would be unusual for this defect, and isn't counted. Its last electrons may be trapped on the host's atoms beside it. Whether a charge more negative than −1 is stable isn't known, since that turns on an energy that this method can't give. The hybrid ran only on its structures, so a level beside a charge of −3 isn't settled here either.", "Only the nearest neighbours are listed, so longer bonds may be left out.", "The remaining notes are on the crystal's structure and ground state.", "The measured crystal that matches it was made under high pressure, and may be only metastable at normal pressure.", "A real form can lie above another if it is made at high pressure or temperature. DFT can also misrank two forms, as r²SCAN puts rutile above anatase, and hcp Co above bcc.", "The gap in r²SCAN is typically 20 to 30% too narrow, by our tests."], "caution": "Some of these results are doubtful; see the notes after them.", "values": {"host_band_gap_eV": 10.64, "stable_charges": [1, -1], "further_charges_may_be_stable": true, "transition_levels": [{"charges": "+1/-1", "above_valence_band_eV": 6.2, "below_conduction_band_eV": 4.44}]}, "structure": {"cell": {"a": 7.809, "b": 4.617, "c": 4.132}, "sites": [["B", "8b", 0.1651, 0.1591, 0], ["O", "4a", 0, 0.2453, 0.9325], ["O", "8b", 0.2091, 0.1304, 0.3505]], "relaxed_in": "r²SCAN", "starting_structure": "a measured one from the Crystallography Open Database"}, "ground_state": {"method": "r²SCAN", "program": "our DFT code", "energy_above_hull_meV_per_atom": 11, "magnetic_order": "none"}, "notes_on_the_results": {"notes": ["Charges from +1 to −3 were calculated, in a supercell of 120 atoms whose images lie 10.0 Å apart. There, at one mean-value k-point, away from Γ, VASP relaxed 19 defect structures with PBEsol, and then, with r²SCAN, the best at each charge that the defect held. A relaxation stops, often at its first step in the second functional, once it is predicted to gain under 4 meV more in the first or 8 meV in the second, and that gain is counted. One that runs out of steps may have up to 50 meV left. The size correction (after Kumagai and Oba) uses a static permittivity of 6.1 to 6.3 by axis. Of two sites it is on the one that is lowest at a charge of +1, by 1.84 eV in PBEsol. Its other charges were started only there, and on another site its levels may differ.", "VASP then ran HSE06 on five of the defect's structures and on the perfect cell, with the atoms held. Those are the states that were stable in r²SCAN or might become so, and the hybrid hasn't tested any other charge. The valence-band top is the perfect cell's highest level, moved by r²SCAN's step from its k-point to the true top, and the gap of 10.6 eV is HSE06's by our DFT code.", "As the Fermi level rises through the gap, the defect's charge seems to go from +1 to −1, then −3. (+1/−1) lies 6.20 eV above the valence-band top and 4.44 eV below the conduction-band bottom. It takes more than one electron at once (negative U), and there the charge 0 lies 1.12 eV higher. (−1/−3) isn't settled, and came out 7.82 eV above the valence-band top and 2.82 eV below the conduction-band bottom. It takes more than one electron at once (negative U), and there the charge −2 lies 0.52 eV higher.", "Counting from the valence-band top, the study from r²SCAN's energies, in the same gap, has (+1/−1) at 6.16 eV; (−1/−3) at 7.84 eV. Not all of that study's levels are settled.", "At a charge of +1, it has 2 B at 1.88 Å, where O had 2 B at 1.38 Å, and lies 0.4 Å off the site. At a charge of −1, it has 1 B at 1.75 Å, where O had 2 B at 1.38 Å (of which 1 B is now 2.64 Å away), and lies 0.6 Å off the site, and 2 B atoms have moved 0.9 to 1.0 Å off their sites. At a charge of −3, it has 2 B at 1.88 to 1.99 Å, where O had 2 B at 1.38 Å, and lies 0.9 Å off the site, and 2 B atoms have moved 0.7 to 1.0 Å off their sites.", "HSE06 often makes so wide a gap too narrow, by a few tenths of an eV or, in the widest, by over 2 eV, so levels may lie further from one edge or both than is given, and one just inside the true gap may be missed.", "The remaining notes are on the crystal's structure and ground state.", "The crystal lies 11 meV per atom above another structure of this formula, a measured one (COD 1510796) in space group P3_121."], "on_the_method": {"known_error": "Twenty donors' levels were 0.13 eV from measured ones on average, but the eight deeper than 0.1 eV were 0.3 off and the worst 1.2."}}, "run_times": {"this_property": ["Our DFT code, r²SCAN single point (10 atoms, 120 k-points): 6 s on 4 vCPUs (AMD EPYC).", "Our DFT code, HSE06 single point with band energies (10 atoms, 64 k-points, bands at 4 k-points): 16 s on 16 vCPUs (AMD EPYC).", "Our DFT code, r²SCAN single point with band energies (10 atoms, 7×7×7 k-mesh, bands at 4 k-points): 8 s on 4 vCPUs (AMD EPYC).", "Our DFT code, r²SCAN DFPT Γ-point phonons, permittivity and Born charges with their ground state (10 atoms, 120 k-points, further k-points of its own for the field's response): 11 s on 16 vCPUs (AMD EPYC).", "pydefect, finite-size charge corrections, 24 runs: 1 to 4 s each on 4 vCPUs, summing to 69 s.", "Its runs, timed or not, include those on the perfect crystal, and the semilocal search for the defect's structures."]}}